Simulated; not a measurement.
{"formula": "Ba2GaTaO6", "space_group": "Fm-3m", "property": "dielectric response", "method": {"name": "r²SCAN perturbation theory, at 0 K", "program": "dft", "known_error": "In our tests against measurements, in r²SCAN, electronic permittivities under 5, in transition metals' compounds, were typically 10% off (4 crystals), and static ones from 20 to 40 were 16% off (20, mostly measured at room temperature)."}, "notes": ["The indices and the reflectance, at normal incidence, hold well below the gap and above the vibrations, and the polarisability is by Clausius and Mossotti's relation.", "Tensors have x along a and y in the plane of a and b, and a Born tensor is that of the atom at its site's listed position, with a row for each direction of the field.", "The listed frequencies are harmonic, at Γ and transverse, with each degenerate set given once. Stability away from Γ wasn't calculated.", "The values leave out spin–orbit coupling.", "The remaining notes are on the crystal's structure and ground state.", "In a wide-gap oxide of Ti, V, Nb, Ta, Mo or W, the gap in r²SCAN is typically 0 to 15% below the measured edge of absorption, by our tests.", "With spin–orbit coupling a gap in r²SCAN is usually too narrow, so it needn't be nearer the real one than the gap without."], "structure": {"cell": {"a": 8.062}, "sites": [["Ba", "8c", 0.25, 0.25, 0.25], ["Ga", "4a", 0, 0, 0], ["Ta", "4b", 0.5, 0.5, 0.5], ["O", "24e", 0.2518, 0, 0]], "relaxed_in": "r²SCAN", "starting_structure": "a calculated one from the Alexandria database"}, "values": {"static_permittivity": 28.3, "electronic_permittivity": 4.49, "ionic_permittivity": 23.8, "refractive_index": 2.12, "principal_refractive_indices": [2.12, 2.12, 2.12], "birefringence": 0.0, "reflectance_below_the_gap": 0.129, "electronic_polarisability_Å3_per_formula_unit": 16.8, "static_permittivity_tensor": [[28.3, 0, 0], [0, 28.3, 0], [0, 0, 28.3]], "electronic_permittivity_tensor": [[4.49, 0, 0], [0, 4.49, 0], [0, 0, 4.49]], "born_charges_e": [{"site": "Ba", "mean": 2.78}, {"site": "Ga", "mean": 4.28}, {"site": "Ta", "mean": 6.42}, {"site": "O", "mean": -2.71, "tensor": [[-4.09, 0, 0], [0, -2.02, 0], [0, 0, -2.02]]}], "infrared_active_frequencies_cm-1": [148, 214, 273, 545], "permittivity_that_each_adds": [1.4, 16.9, 4.62, 0.82], "other_optical_frequencies_cm-1": [132, 175, 294, 425, 487, 789], "highest_polar_longitudinal_frequency_cm-1": 671}, "ground_state": {"method": "r²SCAN", "program": "dft", "energy_above_hull_meV_per_atom": 0, "magnetic_order": "none"}, "notes_on_the_results": {"notes": ["Of the 23.8 that the ions add to the mean permittivity, 16.9 comes from the vibration at 214 cm⁻¹ (kinetic energy 57% Ga and 42% O) and 4.62 from that at 273 cm⁻¹ (43% Ta, 37% O and 20% Ga). The lowest vibration that adds 0.1 or more is at 148 cm⁻¹ (55% Ba, 26% Ta and 11% Ga), and adds 1.40. The polar vibrations' mean frequency, weighted by what each adds and taken over inverse squares, is 219 cm⁻¹.", "The lowest optical vibration's kinetic energy is 100% Ba, and the highest one's 100% O.", "The structure's symmetry forbids piezoelectricity."]}, "run_times": {"this_property": ["r²SCAN DFPT Γ-point phonons, permittivity and Born charges with their ground state (10 atoms, 4×4×4 k-mesh, further k-points of its own for the field's response): 47 s on 4 vCPUs (Intel Xeon)."]}}